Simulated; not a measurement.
{"material": "amorphous SiO₂/largely crystalline HfO₂ with an oxide layer of 75% Ac and 25% Gd", "family": "dipole layers between amorphous silica and largely crystalline hafnia", "design": {"dopant": "Gd", "codopant": "Ac", "share": 75}, "added_cations_1e14_per_cm2": {"Ac": 5.44, "Gd": 1.81}, "method": "Learned potentials made this structure. NEP89 quenched the two films, and PET-MAD relaxed them, and then, with every mass set to 25 u, melted the middle of the stack at 5000 K, held it at 3200 K for 4.5 ps, cooled it to 1400 K in 9 ps and then to 100 K, and relaxed it. r²SCAN in VASP at 420 eV (PAW, Γ point, dipole correction) then relaxed it for up to 12 steps, towards 0.12 eV/Å. Atoms tagged 0 stayed where the potentials put them, and those tagged 2 moved as one body. A threshold shift is the vacuum step of a blank, which is the same stack with a layer of HfO₂, less this stack's. The learned potential is poor for open 4f shells, so it melted Y in place of Gd, and only the DFT relaxation tells the two apart. There Gd is trivalent, with its 4f electrons held in the core, so their levels are left out of the gap. Our DFT code has no PAW file of Eu, Gd or Yb with 4f in the core, so VASP calculated these cells. The undoped ones are our DFT code's.", "check_against_measurements": "This method missed its check: for six elements, differences between mean shifts were 0.32 V off, where 0.25 was allowed and predicting no change gives 0.44. That supports a large change's direction, and not its size. The other quantities are unchecked. No measured shift was compared for Ac. Measured with Gd alone, in other stacks: about −0.35 V from a cap of unknown dose, though +0.11 V without the gate's silicon overlayer (Caraveo-Frescas et al., Applied Physics Letters, 2012).", "limits": "There is no silicon channel, gate metal or fixed charge, and the layer was put at the interface by hand. The potentials have no explicit long-range electrostatics. PET-MAD's energies favour large dipoles more than r²SCAN's do, so it probably exaggerates differences between layers. The slab's free faces can set its gap. The melt's height is fixed by an assumed volume for each oxide, which the added thickness mostly repeats.", "note": "This is one small glass. Its step scatters from glass to glass by 0.6 to 1.2 V, depending on the layer, so only the mean of many is a prediction. A state's shares are of its weight inside VASP's PAW spheres, and another division would give other shares.", "zero_of_the_shifts": "The blank only adds HfO₂ to HfO₂, which should shift nothing, yet its vacuum step lies 0.26 ± 0.05 V from that of the stack with no layer, for an unknown cause. So the zero of these shifts is unsure by about that much, and those from the blank were mostly more negative than the measured ones.", "threshold_shift_of_all_cells_V": {"mean": -0.62, "standard_error": 0.065, "cells": 128, "mean_from_the_stack_with_no_layer": -0.355}, "r2SCAN": {"vacuum_step_hafnia_less_silica_eV": -1.111, "slab_gap_eV": 3.981, "highest_filled_state_shares": {"O": 0.91, "Si": 0.0, "Hf": 0.01, "Gd": 0.0, "Ac": 0.08}, "lowest_empty_state_shares": {"O": 0.2, "Si": 0.0, "Hf": 0.74, "Gd": 0.03, "Ac": 0.03}, "threshold_shift_V": -0.713, "largest_force_left_eV_per_angstrom": 0.282, "dopants": {"Ac": {"effective_coordination_number": 5.76, "oxygen_bond_angstrom": 2.544, "share_of_its_oxygens_on_Si": 0.56, "share_of_its_oxygens_on_Hf": 0.5}, "Gd": {"effective_coordination_number": 5.24, "oxygen_bond_angstrom": 2.273, "share_of_its_oxygens_on_Si": 0.44, "share_of_its_oxygens_on_Hf": 0.56}}, "Si_O_Si_bridges": 41, "oxygens_on_one_Si": 14, "O_O_bonds": 0}, "structure_from_the_learned_potentials": {"cell_angstrom": [10.5, 10.5, 30.0], "elements": "O Si O O O O O O Si Si O O O Si O O O Si O O Si O O O Si Si O Si Si Si Si O O O O O O Si Si O Si O Si O O O O O Si Si O O O Si O O O Si O O Si O Si O O Si Si O O O O O Hf O O O Hf O O O O O O O O O Hf O Hf O O O O O O O Hf O O O O O Hf O Hf O O O Hf O Hf Hf Hf O O O Hf O Hf Hf O O O Hf Hf O Hf O Hf O O Hf O O O Hf O Hf Hf Hf O Hf O O Gd O O O Ac O Ac Gd O O O O Ac Ac O O Ac Ac O O", "tags": "11000011000111110101000110110001100010001001010111000100100101010110100021211122221122221212212211122111121222221212111121122122212211111212211111111111111111111111", "positions_angstrom": [[1.867, 0.847, 15.556], [0.749, 1.203, 9.466], [7.84, 9.416, 5.833], [8.157, 5.403, 7.623], [1.144, 0.239, 6.08], [3.814, 4.537, 5.821], [10.038, 8.584, 10.384], [6.69, 0.882, 9.913], [5.002, 1.686, 6.356], [2.759, 5.348, 6.783], [5.724, 2.92, 5.61], [5.841, 2.808, 12.979], [7.286, 8.872, 10.404], [4.401, 8.971, 11.895], [6.287, 6.379, 12.536], [9.267, 6.572, 11.9], [7.448, 3.324, 9.131], [9.23, 4.959, 11.679], [1.737, 1.59, 8.202], [8.353, 1.833, 13.41], [8.158, 5.497, 5.995], [0.932, 2.723, 5.882], [3.029, 6.828, 6.202], [9.332, 4.863, 10.033], [3.263, 0.893, 16.389], [9.995, 9.21, 8.886], [1.203, 6.547, 10.827], [2.354, 0.697, 11.903], [6.322, 9.556, 6.399], [4.019, 7.942, 6.817], [8.679, 4.283, 8.673], [5.253, 5.716, 10.159], [3.064, 10.004, 17.266], [1.177, 5.092, 6.682], [6.14, 9.698, 8.017], [0.122, 8.522, 5.837], [3.957, 7.368, 11.788], [4.744, 5.787, 8.679], [5.435, 4.437, 6.064], [9.903, 0.354, 8.935], [4.97, 6.074, 11.745], [5.652, 0.36, 5.739], [0.051, 3.935, 6.46], [4.112, 4.622, 12.079], [9.838, 3.474, 7.855], [5.151, 2.945, 10.336], [8.956, 8.503, 7.873], [1.813, 0.379, 10.413], [7.393, 3.125, 13.461], [6.209, 2.272, 9.275], [4.578, 7.365, 8.254], [5.369, 8.294, 5.986], [9.338, 4.465, 5.506], [0.139, 7.528, 11.488], [8.583, 6.984, 5.595], [2.973, 9.179, 6.727], [0.388, 2.502, 10.312], [1.333, 9.26, 6.684], [5.412, 1.902, 7.901], [3.346, 2.081, 11.973], [9.041, 8.372, 6.251], [7.49, 3.763, 14.964], [1.845, 1.586, 6.582], [0.415, 8.242, 12.892], [5.596, 4.886, 7.626], [4.681, 3.054, 11.889], [6.258, 9.809, 9.66], [3.397, 1.702, 6.173], [3.098, 9.832, 12.419], [3.217, 5.222, 8.366], [0.969, 8.95, 8.24], [6.674, 5.241, 5.366], [6.499, 7.793, 24.208], [9.466, 7.83, 18.832], [10.455, 6.055, 24.581], [4.34, 8.02, 18.816], [0.317, 7.832, 20.439], [1.628, 3.829, 19.251], [2.397, 9.551, 24.629], [5.202, 9.542, 24.578], [2.716, 4.296, 22.805], [10.496, 4.307, 22.618], [4.102, 9.499, 20.982], [9.699, 4.767, 18.586], [2.398, 6.045, 24.623], [7.972, 0.797, 22.817], [6.498, 0.794, 24.205], [7.644, 9.547, 24.634], [3.082, 2.56, 19.13], [0.003, 0.798, 22.621], [4.431, 4.166, 18.816], [10.448, 2.558, 24.572], [2.722, 0.796, 22.813], [3.341, 2.335, 17.148], [5.253, 7.788, 22.62], [7.974, 7.801, 22.824], [5.3, 7.718, 20.531], [7.332, 7.816, 17.892], [4.173, 6.045, 20.959], [5.245, 4.293, 22.612], [2.392, 2.55, 24.624], [10.2, 9.47, 16.078], [0.071, 0.676, 20.498], [1.66, 1.028, 19.183], [8.91, 7.972, 16.438], [0.004, 7.812, 22.629], [4.738, 0.656, 15.75], [7.968, 4.302, 22.812], [3.836, 6.045, 23.095], [7.639, 2.547, 24.623], [9.086, 6.051, 23.108], [1.248, 4.299, 24.201], [8.19, 6.082, 18.94], [5.251, 0.789, 22.617], [6.608, 9.47, 20.454], [5.201, 6.038, 24.573], [0.094, 4.459, 20.393], [9.272, 9.551, 20.954], [5.592, 0.792, 20.588], [2.83, 9.669, 19.298], [5.197, 2.546, 24.57], [4.374, 0.796, 19.081], [1.606, 8.152, 18.782], [1.254, 7.801, 24.212], [1.249, 0.8, 24.206], [1.376, 9.577, 20.811], [3.838, 9.546, 23.1], [7.644, 6.044, 24.632], [9.082, 2.551, 23.098], [9.233, 6.057, 20.872], [10.454, 9.559, 24.592], [3.832, 2.547, 23.094], [8.615, 2.344, 17.201], [9.826, 2.553, 20.888], [3.228, 7.435, 16.053], [8.937, 4.201, 16.439], [0.094, 4.332, 12.309], [6.494, 4.295, 24.2], [8.103, 9.486, 19.093], [9.09, 9.551, 23.112], [2.722, 7.798, 22.816], [5.443, 4.303, 20.5], [4.053, 2.588, 20.988], [1.31, 6.123, 20.428], [10.439, 1.151, 16.883], [7.316, 4.838, 17.614], [9.586, 6.19, 16.137], [6.916, 0.004, 17.863], [6.294, 2.285, 17.286], [5.462, 9.144, 13.076], [5.348, 8.784, 16.417], [10.392, 2.468, 13.487], [6.576, 6.049, 20.175], [10.431, 3.084, 15.542], [1.171, 0.898, 12.938], [9.603, 0.295, 18.763], [1.745, 8.945, 14.752], [1.762, 4.386, 10.483], [7.502, 8.329, 15.17], [4.797, 9.58, 10.428], [7.635, 8.369, 12.697], [2.692, 6.186, 18.168], [6.49, 2.528, 20.058], [7.985, 4.188, 12.326]]}, "structure_after_r2SCAN": {"cell_angstrom": [10.5, 10.5, 30.0], "elements": "O Si O O O O O O Si Si O O O Si O O O Si O O Si O O O Si Si O Si Si Si Si O O O O O O Si Si O Si O Si O O O O O Si Si O O O Si O O O Si O O Si O Si O O Si Si O O O O O Hf O O O Hf O O O O O O O O O Hf O Hf O O O O O O O Hf O O O O O Hf O Hf O O O Hf O Hf Hf Hf O O O Hf O Hf Hf O O O Hf Hf O Hf O Hf O O Hf O O O Hf O Hf Hf Hf O Hf O O Gd O O O Ac O Ac Gd O O O O Ac Ac O O Ac Ac O O", "tags": "11000011000111110101000110110001100010001001010111000100100101010110100021211122221122221212212211122111121222221212111121122122212211111212211111111111111111111111", "positions_angstrom": [[1.342, 1.554, 15.188], [0.726, 1.226, 9.442], [7.84, 9.416, 5.833], [8.157, 5.403, 7.623], [1.144, 0.239, 6.08], [3.814, 4.537, 5.821], [9.928, 8.589, 10.356], [6.675, 0.866, 9.915], [5.002, 1.686, 6.356], [2.759, 5.348, 6.783], [5.724, 2.92, 5.61], [5.75, 2.777, 12.91], [7.133, 8.814, 10.456], [4.244, 8.933, 11.824], [6.089, 6.285, 12.66], [9.065, 6.567, 11.834], [7.448, 3.324, 9.131], [9.126, 4.964, 11.631], [1.737, 1.59, 8.202], [8.317, 2.065, 13.603], [8.158, 5.497, 5.995], [0.932, 2.723, 5.882], [3.029, 6.828, 6.202], [9.362, 4.879, 9.998], [2.749, 1.468, 16.018], [9.995, 9.21, 8.886], [1.092, 6.654, 11.022], [2.25, 0.669, 11.797], [6.322, 9.556, 6.399], [4.019, 7.942, 6.817], [8.679, 4.283, 8.673], [5.282, 5.686, 10.149], [2.426, 10.574, 16.857], [1.177, 5.092, 6.682], [6.14, 9.698, 8.017], [0.122, 8.522, 5.837], [3.873, 7.328, 11.602], [4.744, 5.787, 8.679], [5.435, 4.437, 6.064], [9.903, 0.354, 8.935], [4.871, 6.029, 11.716], [5.652, 0.36, 5.739], [0.051, 3.935, 6.46], [3.978, 4.578, 11.987], [9.838, 3.474, 7.855], [5.107, 2.926, 10.292], [8.956, 8.503, 7.873], [1.768, 0.313, 10.308], [7.258, 3.264, 13.408], [6.206, 2.264, 9.277], [4.578, 7.365, 8.254], [5.369, 8.294, 5.986], [9.338, 4.465, 5.506], [-0.096, 7.571, 11.531], [8.583, 6.984, 5.595], [2.973, 9.179, 6.727], [0.423, 2.529, 10.302], [1.333, 9.26, 6.684], [5.412, 1.902, 7.901], [3.264, 2.022, 11.909], [9.041, 8.372, 6.251], [7.135, 4.132, 14.776], [1.845, 1.586, 6.582], [-0.068, 8.361, 12.917], [5.596, 4.886, 7.626], [4.586, 3.01, 11.824], [6.186, 9.804, 9.673], [3.397, 1.702, 6.173], [2.914, 9.769, 12.331], [3.217, 5.222, 8.366], [0.969, 8.95, 8.24], [6.674, 5.241, 5.366], [5.912, 8.336, 23.807], [8.884, 8.346, 18.53], [9.868, 6.598, 24.18], [3.748, 8.62, 18.451], [-0.226, 8.368, 20.07], [1.023, 4.402, 18.852], [1.81, 10.094, 24.228], [4.615, 10.085, 24.177], [2.129, 4.838, 22.404], [9.91, 4.849, 22.217], [3.509, 10.016, 20.592], [9.092, 5.323, 18.274], [1.811, 6.588, 24.222], [7.385, 1.339, 22.416], [5.911, 1.337, 23.804], [7.057, 10.09, 24.234], [2.47, 3.113, 18.761], [-0.584, 1.34, 22.22], [3.851, 4.684, 18.415], [9.861, 3.101, 24.171], [2.135, 1.339, 22.412], [2.879, 2.89, 16.798], [4.666, 8.33, 22.219], [7.388, 8.343, 22.423], [4.697, 8.242, 20.161], [6.692, 8.462, 17.732], [3.539, 6.599, 20.566], [4.658, 4.835, 22.211], [1.805, 3.093, 24.222], [9.785, 10.015, 15.902], [-0.523, 1.214, 20.112], [0.94, 1.631, 18.705], [8.53, 8.577, 16.387], [-0.582, 8.355, 22.228], [4.216, 1.15, 15.404], [7.382, 4.845, 22.411], [3.249, 6.588, 22.694], [7.052, 3.09, 24.222], [8.5, 6.593, 22.707], [0.661, 4.842, 23.8], [7.546, 6.617, 18.631], [4.664, 1.332, 22.216], [6.042, 9.855, 20.367], [4.614, 6.581, 24.172], [-0.488, 5.003, 20.031], [8.719, 10.062, 20.625], [5.048, 1.225, 20.087], [2.252, 10.17, 18.886], [4.61, 3.088, 24.17], [3.593, 1.344, 18.817], [1.015, 8.65, 18.414], [0.667, 8.343, 23.81], [0.662, 1.342, 23.805], [0.803, 10.154, 20.387], [3.251, 10.089, 22.699], [7.057, 6.586, 24.232], [8.495, 3.094, 22.697], [8.629, 6.575, 20.515], [9.867, 10.101, 24.191], [3.245, 3.089, 22.693], [8.099, 2.9, 17.025], [9.247, 3.09, 20.5], [2.816, 7.863, 15.768], [8.526, 4.708, 16.247], [-0.021, 4.39, 12.311], [5.907, 4.838, 23.799], [7.452, 9.986, 18.966], [8.504, 10.094, 22.711], [2.136, 8.341, 22.416], [4.801, 4.824, 20.144], [3.339, 3.256, 20.61], [0.709, 6.655, 20.112], [9.95, 1.699, 16.752], [6.718, 5.358, 17.33], [8.991, 6.772, 15.932], [6.14, 0.835, 18.289], [5.723, 3.01, 17.011], [5.211, 9.085, 13.089], [4.808, 9.238, 15.968], [10.424, 2.595, 13.596], [5.95, 6.563, 19.835], [10.084, 3.711, 15.52], [1.009, 0.873, 12.763], [8.93, 0.741, 18.466], [1.277, 9.384, 14.59], [1.685, 4.516, 10.507], [7.133, 8.977, 15.137], [4.696, 9.635, 10.404], [7.456, 8.316, 12.774], [2.193, 6.653, 17.87], [5.82, 3.113, 19.786], [7.836, 4.176, 12.145]]}, "run_times": ["melt and quench of 2 cells with the learned potential PET-MAD, 64 runs (164 atoms): 2,941 to 5,178 s each on 4 vCPUs (AMD EPYC, Intel Xeon).", "r²SCAN relaxation in VASP, 128 runs (164 atoms): 1,108 to 4,688 s each on 16 vCPUs (AMD EPYC, Intel Xeon).", "HSE06 single point in VASP, 4 runs (164 atoms): 1,620 to 2,258 s each on 16 vCPUs (AMD EPYC, Intel Xeon)."]}